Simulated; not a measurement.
{"material": "Os(0001) on YF₃(001) (β-YF₃ structure)", "family": "metal films on oxides and halides", "design": {"metal": "Os(0001)", "substrate": "YF3(001)"}, "interface": "Os(0001) on YF₃(001) (β-YF₃ structure)", "metal_structure": "hcp", "model": "A clean film on a clean face, at 0 K. It is strained to a common cell with at least six of its atoms to a layer, and never to a smaller one or a multiple of that, even where the two lattices match, so it usually meets the face at many different sites. The work of adhesion is the work to part them, or twice the metal's surface energy if that is less. The contact angle follows from it by the Young–Dupré equation.", "method": "r²SCAN+rVV10 with PAW at 450 eV, in the DFT code. The learned potential PET-MAD searched for the face's reconstruction and the film's placing, and DFT relaxed the lowest that it found, with the ceramic's lower half held and the film's outer layers rigid. There is no dipole correction. Each material's crystal and surface energy, and an insulator's band edges, were calculated once beforehand, and aren't among this design's timed runs.", "check_against_measurements": {"summary": "The work of adhesion was compared with published wetting, mostly read at second hand (Harding 1970, Ogino 1973, Li 1992, Gladkikh 2015, and others). Nearly all is of liquid drops, whose works were divided by 0.78, the median ratio of the liquids' measured tensions to the calculated surface energies. On 46 pairs, changes were 0.73 J/m² off, against 0.84 for predicting none, but changes of substrate alone were no better than predicting none, and Fe, Co and Ni on silica came out about 1 J/m² too low. So the least change is supported only for a change of metal. A single contact angle, fitted to all pairs, does better, at 0.60. Pairs that reacted in the laboratory were left out, though some are allowed here, such as Ti on MgO. The angle was not scored, and the height and the barrier are unchecked. Three pairs that were found later, on Y₂O₃ and BaTiO₃, were missed by 0.4 to 0.6 J/m², and leave those figures nearly as they are. Only 16 of the listed crystals were compared, so the rest are unchecked, as are films of Sb, Bi and compounds.", "properties": {"work of adhesion": {"bar": "missed, with an error in a change of 0.73 J/m² where at most 0.45 was allowed, and 73% of signs right where 80% were needed", "least_change_taken_as_resolved": "0.8 J/m²"}}, "failed": {"a work of adhesion's change between two substrates": "an error in a change of 0.68 J/m², against a bar of 0.45 and 0.60 for predicting no change"}}, "work_of_adhesion_J_per_m2": 0.73, "work_to_part_J_per_m2": 0.73, "work_to_part_before_sides_relax_J_per_m2": 1.04, "work_to_part_by_PET_MAD_J_per_m2": 0.55, "contact_angle_degrees": 143, "metal_surface_energy_J_per_m2": 3.64, "ceramic_surface_energy_mean_of_both_faces_J_per_m2": 1.05, "first_layer_above_highest_ceramic_atom_angstrom": 2.17, "first_layer_to_nearest_ceramic_atom": {"Os–F": {"least_angstrom": 2.14, "mean_angstrom": 2.99}, "Os–Y": {"least_angstrom": 3.03, "mean_angstrom": 3.72}}, "in_the_top_angstrom_of_a_cell_of_the_bare_face": "3 F and 1 Y", "area_angstrom2": 87.0, "film_principal_strains": [0.0173, -0.0533], "angle_as_laid_between_film_shortest_in_plane_bond_and_face_shortest_repeat_degrees": 10.2, "k_mesh": [4, 2, 1], "electron_barrier_with_HSE06_edges_eV": 4.61, "ceramic_HSE06_gap_on_its_mesh_eV": 10.32, "barrier_range_over_the_middle_atoms_eV": 1.12, "barrier_definition": "The bulk's HSE06 conduction edge, lined up on the electrostatic potential at the slab's middle atoms, less the slab's r²SCAN+rVV10 Fermi level. The range is the span of those atoms' line-ups. That span is between single sites of a thin, relaxed slab, and isn't the mean's error. In 173 test designs the innermost atoms alone moved the mean by at most about 0.25 eV.", "bulk_HSE06_and_r2SCAN_edges_seconds_on_16_CPUs": 31, "crystals": ["YF₃ is indexed in Pnma, with a = 6.364 Å, b = 6.838 Å, c = 4.347 Å, as DFT relaxed it. It started from the Crystallography Open Database's entry 4124705, which PET-MAD relaxed first."], "structure_relaxed_by_PET_MAD": {"cell_angstrom": [[0.0, 6.838, 0.0], [-12.729, 0.0, 0.0], [0.0, 0.0, 28.073]], "elements": ["F", "F", "F", "F", "F", "F", "Y", "Y", "Y", "Y", "F", "F", "F", "F", "F", "F", "F", "F", "F", "F", "F", "F", "Y", "Y", "Y", "Y", "F", "F", "F", "F", "F", "F", "F", "F", "F", "F", "F", "F", "Y", "Y", "Y", "Y", "F", "F", "F", "F", "F", "F", "F", "F", "F", "F", "F", "F", "Y", "Y", "Y", "Y", "F", "F", "F", "F", "F", "F", "Os", "Os", "Os", "Os", "Os", "Os", "Os", "Os", "Os", "Os", "Os", "Os", "Os", "Os", "Os", "Os", "Os", "Os", "Os", "Os", "Os", "Os", "Os", "Os", "Os", "Os", "Os", "Os", "Os", "Os", "Os", "Os", "Os", "Os", "Os", "Os", "Os", "Os", "Os", "Os", "Os", "Os", "Os", "Os", "Os", "Os", "Os", "Os", "Os", "Os", "Os", "Os", "Os", "Os", "Os", "Os"], "positions_angstrom": [[-3.843, 3.184, 5.501], [-10.208, 3.184, 5.501], [-3.842, 0.232, 5.5], [-10.207, 0.232, 5.5], [-6.093, 5.128, 6.167], [-12.457, 5.128, 6.167], [-2.383, 1.709, 6.3], [-8.748, 1.709, 6.3], [-3.988, 5.128, 6.665], [-10.352, 5.128, 6.665], [-0.283, 1.709, 6.825], [-6.647, 1.709, 6.825], [-2.026, 3.858, 6.897], [-8.39, 3.858, 6.897], [-2.026, 6.398, 6.897], [-8.39, 6.398, 6.897], [-5.208, 3.779, 8.04], [-11.573, 3.779, 8.04], [-5.208, 6.478, 8.039], [-11.573, 6.478, 8.039], [-3.347, 1.71, 8.199], [-9.711, 1.71, 8.199], [-0.738, 5.129, 8.245], [-7.102, 5.129, 8.245], [-5.532, 1.71, 8.853], [-11.897, 1.71, 8.853], [-3.043, 5.129, 8.955], [-9.408, 5.129, 8.955], [-1.056, 2.987, 9.094], [-7.421, 2.987, 9.094], [-1.056, 0.432, 9.094], [-7.421, 0.432, 9.094], [-4.216, 2.987, 10.288], [-10.557, 2.988, 10.255], [-4.231, 0.428, 10.284], [-10.555, 0.436, 10.263], [-6.161, 5.106, 10.452], [-12.496, 5.157, 10.416], [-2.34, 1.705, 10.523], [-8.696, 1.708, 10.564], [-3.902, 5.113, 11.086], [-10.322, 5.138, 10.982], [-0.096, 1.733, 11.133], [-6.524, 1.704, 11.201], [-1.985, 3.804, 11.302], [-8.475, 3.852, 11.422], [-2.029, 6.417, 11.226], [-8.452, 6.404, 11.458], [-5.192, 3.828, 12.564], [-11.458, 3.898, 12.514], [-5.176, 6.364, 12.534], [-11.44, 6.391, 12.565], [-3.351, 1.698, 12.533], [-9.725, 1.708, 12.546], [-0.763, 5.201, 12.64], [-7.084, 5.069, 12.722], [-5.423, 1.677, 13.133], [-11.81, 1.74, 13.091], [-2.877, 5.123, 13.208], [-8.929, 5.148, 13.866], [-0.733, 3.251, 13.752], [-7.278, 2.964, 13.682], [-0.864, 0.428, 13.448], [-7.104, 0.284, 13.789], [-12.3, 8.07, 16.126], [-11.435, 5.652, 16.088], [-10.529, 10.028, 16.08], [-15.082, 8.57, 16.112], [-14.153, 6.144, 16.098], [-13.242, 10.506, 16.032], [-17.741, 9.074, 16.101], [-16.856, 6.626, 16.087], [-15.987, 11.024, 16.083], [-20.487, 9.566, 16.048], [-19.605, 7.103, 16.025], [-18.626, 4.663, 16.095], [-22.368, 7.62, 16.091], [-21.477, 5.158, 16.022], [-13.571, 9.041, 18.215], [-12.657, 6.584, 18.227], [-11.76, 10.985, 18.19], [-16.281, 9.528, 18.223], [-15.39, 7.081, 18.224], [-14.463, 4.638, 18.183], [-19.031, 10.014, 18.208], [-18.122, 7.563, 18.191], [-17.196, 5.127, 18.219], [-21.736, 10.504, 18.176], [-20.828, 8.064, 18.17], [-19.94, 5.621, 18.161], [-10.83, 8.549, 18.211], [-22.652, 6.101, 18.196], [-12.346, 8.069, 20.417], [-11.437, 5.627, 20.417], [-10.528, 10.023, 20.417], [-15.074, 8.558, 20.417], [-14.164, 6.115, 20.417], [-13.255, 10.511, 20.417], [-17.801, 9.046, 20.417], [-16.892, 6.604, 20.417], [-15.983, 11.0, 20.417], [-20.529, 9.534, 20.417], [-19.62, 7.092, 20.417], [-18.71, 4.65, 20.417], [-22.347, 7.581, 20.417], [-21.438, 5.138, 20.417], [-13.558, 9.046, 22.573], [-12.649, 6.604, 22.573], [-11.74, 11.0, 22.573], [-16.286, 9.534, 22.573], [-15.377, 7.092, 22.573], [-14.468, 4.65, 22.573], [-19.014, 10.023, 22.573], [-18.104, 7.581, 22.573], [-17.195, 5.138, 22.573], [-21.741, 10.511, 22.573], [-20.832, 8.069, 22.573], [-19.923, 5.627, 22.573], [-10.831, 8.558, 22.573], [-22.65, 6.115, 22.573]]}, "structure_relaxed_by_DFT": {"cell_angstrom": [[0.0, 6.838, 0.0], [-12.729, 0.0, 0.0], [0.0, 0.0, 28.073]], "elements": ["F", "F", "F", "F", "F", "F", "Y", "Y", "Y", "Y", "F", "F", "F", "F", "F", "F", "F", "F", "F", "F", "F", "F", "Y", "Y", "Y", "Y", "F", "F", "F", "F", "F", "F", "F", "F", "F", "F", "F", "F", "Y", "Y", "Y", "Y", "F", "F", "F", "F", "F", "F", "F", "F", "F", "F", "F", "F", "Y", "Y", "Y", "Y", "F", "F", "F", "F", "F", "F", "Os", "Os", "Os", "Os", "Os", "Os", "Os", "Os", "Os", "Os", "Os", "Os", "Os", "Os", "Os", "Os", "Os", "Os", "Os", "Os", "Os", "Os", "Os", "Os", "Os", "Os", "Os", "Os", "Os", "Os", "Os", "Os", "Os", "Os", "Os", "Os", "Os", "Os", "Os", "Os", "Os", "Os", "Os", "Os", "Os", "Os", "Os", "Os", "Os", "Os", "Os", "Os", "Os", "Os", "Os", "Os"], "positions_angstrom": [[-3.843, 3.184, 5.501], [-10.208, 3.184, 5.501], [-3.842, 0.232, 5.5], [-10.207, 0.232, 5.5], [-6.093, 5.128, 6.167], [-12.457, 5.128, 6.167], [-2.383, 1.709, 6.3], [-8.748, 1.709, 6.3], [-3.988, 5.128, 6.665], [-10.352, 5.128, 6.665], [-0.283, 1.709, 6.825], [-6.647, 1.709, 6.825], [-2.026, 3.858, 6.897], [-8.39, 3.858, 6.897], [-2.026, 6.398, 6.897], [-8.39, 6.398, 6.897], [-5.208, 3.779, 8.04], [-11.573, 3.779, 8.04], [-5.208, 6.478, 8.039], [-11.573, 6.478, 8.039], [-3.347, 1.71, 8.199], [-9.711, 1.71, 8.199], [-0.738, 5.129, 8.245], [-7.102, 5.129, 8.245], [-5.532, 1.71, 8.853], [-11.897, 1.71, 8.853], [-3.043, 5.129, 8.955], [-9.408, 5.129, 8.955], [-1.056, 2.987, 9.094], [-7.421, 2.987, 9.094], [-1.056, 0.432, 9.094], [-7.421, 0.432, 9.094], [-4.214, 2.988, 10.261], [-10.542, 2.993, 10.232], [-4.239, 0.431, 10.26], [-10.544, 0.431, 10.241], [-6.169, 5.11, 10.408], [-12.491, 5.161, 10.379], [-2.338, 1.701, 10.521], [-8.695, 1.711, 10.565], [-3.913, 5.113, 11.075], [-10.317, 5.139, 10.987], [-0.078, 1.74, 11.073], [-6.53, 1.709, 11.18], [-1.983, 3.794, 11.282], [-8.476, 3.859, 11.433], [-2.045, 6.398, 11.171], [-8.452, 6.408, 11.468], [-5.226, 3.826, 12.501], [-11.482, 3.894, 12.462], [-5.207, 6.382, 12.484], [-11.44, 6.386, 12.525], [-3.371, 1.701, 12.484], [-9.74, 1.707, 12.512], [-0.775, 5.21, 12.609], [-7.078, 5.081, 12.73], [-5.424, 1.694, 13.128], [-11.827, 1.742, 13.063], [-2.901, 5.126, 13.144], [-8.908, 5.16, 13.892], [-0.737, 3.278, 13.742], [-7.304, 2.963, 13.699], [-0.894, 0.464, 13.294], [-7.095, 0.287, 13.819], [-12.305, 8.048, 16.103], [-11.444, 5.626, 16.069], [-10.542, 10.011, 16.071], [-15.083, 8.541, 16.089], [-14.146, 6.124, 16.084], [-13.252, 10.486, 16.023], [-17.731, 9.048, 16.08], [-16.877, 6.597, 16.067], [-15.99, 11.008, 16.07], [-20.494, 9.539, 16.025], [-19.594, 7.076, 16.029], [-18.629, 4.63, 16.075], [-22.392, 7.602, 16.079], [-21.473, 5.137, 16.026], [-13.561, 9.018, 18.195], [-12.648, 6.569, 18.2], [-11.746, 10.97, 18.173], [-16.284, 9.509, 18.193], [-15.38, 7.066, 18.187], [-14.455, 4.628, 18.165], [-19.017, 9.997, 18.189], [-18.106, 7.552, 18.173], [-17.204, 5.108, 18.183], [-21.735, 10.488, 18.145], [-20.825, 8.045, 18.148], [-19.92, 5.599, 18.153], [-10.83, 8.535, 18.174], [-22.655, 6.087, 18.176], [-12.337, 8.061, 20.352], [-11.428, 5.619, 20.352], [-10.519, 10.015, 20.352], [-15.065, 8.55, 20.352], [-14.156, 6.107, 20.352], [-13.247, 10.503, 20.352], [-17.793, 9.038, 20.352], [-16.883, 6.596, 20.352], [-15.974, 10.992, 20.352], [-20.52, 9.526, 20.352], [-19.611, 7.084, 20.352], [-18.702, 4.642, 20.352], [-22.338, 7.573, 20.352], [-21.429, 5.13, 20.352], [-13.55, 9.038, 22.507], [-12.64, 6.596, 22.507], [-11.731, 10.992, 22.507], [-16.277, 9.526, 22.507], [-15.368, 7.084, 22.507], [-14.459, 4.642, 22.507], [-19.005, 10.015, 22.507], [-18.096, 7.573, 22.507], [-17.186, 5.13, 22.507], [-21.732, 10.503, 22.507], [-20.823, 8.061, 22.507], [-19.914, 5.619, 22.507], [-10.822, 8.55, 22.507], [-22.642, 6.107, 22.507]]}, "run_times": ["search of a film's placings with PET-MAD (120 atoms): 151 s on 16 vCPUs (AMD EPYC).", "r²SCAN+rVV10 relaxation of a slab, 5 runs (56 to 120 atoms): 34 to 247 s each on 16 vCPUs (AMD EPYC).", "r²SCAN+rVV10 levels of a slab (120 atoms): 152 s on 16 vCPUs (Intel Xeon)."]}